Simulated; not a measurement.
{"formula": "La2ZnAl", "space_group": "Fm-3m", "property": "Bader charges", "method": {"name": "r²SCAN, with Bader's analysis of the density", "program": "our DFT code", "known_error": "In our tests on over 100 crystals, our DFT code's and VASP's mean charges of an element differed by 0.01 e in the median, and by about 0.3 e at most, in perchlorates, where our DFT code's match a calculation with all the electrons."}, "notes": ["A Bader charge is not an oxidation state: in a salt it's usually smaller, and in an alloy it also counts how the atoms share the space.", "Our own script averages the atoms' charges, and gives any maximum of the density on a bond between two like atoms of a non-metal or metalloid to those atoms.", "Electrons between the atoms, as in an electride, count as an atom's unless the density has a maximum there."], "structure": {"cell": {"a": 7.592}, "sites": [["La", "8c", 0.25, 0.25, 0.25], ["Zn", "4a", 0, 0, 0], ["Al", "4b", 0.5, 0.5, 0.5]], "relaxed_in": "r²SCAN", "starting_structure": "a calculated one from the Alexandria database"}, "values": {"mean_charges_e": {"La": 1.11, "Zn": -0.87, "Al": -1.35}, "mean_basin_volumes_Å3": {"La": 25.8, "Zn": 26.0, "Al": 31.8}}, "ground_state": {"method": "r²SCAN", "program": "our DFT code", "energy_above_hull_meV_per_atom": 43, "magnetic_order": "none"}, "run_times": {"this_property": ["Our DFT code, r²SCAN single point with Bader charges (4 atoms, 2,000 k-points): 6 s on 4 vCPUs (AMD EPYC)."]}}